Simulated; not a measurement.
{"formula": "CuNiMnSe4", "space_group": "Imma", "property": "a calculation that gave no result", "of": {"calculation": "magnetocrystalline anisotropy", "settings": {"functional": "r2SCAN", "self-consistent": false}}, "method": {"name": "magnetocrystalline anisotropy, for the crystal as relaxed in r²SCAN", "program": "dft"}, "notes": ["The remaining notes are on the crystal's structure and ground state.", "Without a U, r²SCAN can turn an insulating sulfide or selenide with moments into a metal, as r²SCAN did GaV₄S₈ in our tests, though most such metals had no gap in HSE06 either.", "r²SCAN can give a metal moments that are too large, or that the real one lacks, and can choose the wrong order."], "structure": {"cell": {"a": 7.226, "b": 7.263, "c": 10.299}, "sites": [["Cu", "4e", 0, 0.25, 0.6226], ["Ni", "4a", 0, 0, 0], ["Mn", "4c", 0.25, 0.25, 0.25], ["Se", "8h", 0, 0.0114, 0.2385], ["Se", "8i", 0.2287, 0.25, 0.006]], "relaxed_in": "r²SCAN", "starting_structure": "a calculated one from the Alexandria database"}, "ground_state": {"method": "r²SCAN", "program": "dft", "energy_above_hull_meV_per_atom": 18, "magnetic_order": "ferromagnetic"}, "notes_on_the_results": {"notes": ["The anisotropy is not settled, since the spins' response to spin–orbit coupling comes out unstable. An unstable response may be the method's fault, or the calculated collinear order may be no minimum."]}, "run_times": {"this_calculation": ["r²SCAN single point with force-theorem magnetic anisotropy, stopped by an error, 3 runs (14 atoms, 5×5×5 k-mesh, spin-polarised): 69 s to 4.4 min each on 16 vCPUs, summing to 6.7 min."]}}